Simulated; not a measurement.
{"formula": "Ba2CaIn3Sn4", "space_group": "P-4m2", "property": "Mössbauer parameters", "of": {"nucleus": "119Sn"}, "method": {"name": "r²SCAN", "program": "dft", "known_error": "In our tests its isomer shifts missed 27 measured ones by 0.12 mm/s on average, and its splittings were typically a quarter off, and too large for tin(II)."}, "notes": ["The parameters are for atoms at rest. Velocities are for the γ ray of 23.87 keV. The splitting has the sign of eQVzz, for the excited level's tabulated quadrupole moment Q of −132 mb (Stone, IAEA, INDC(NDS)-0833, 2021). A site's number counts its element's sites in the structure's order.", "The isomer shift is against CaSnO₃ or SnO₂, from the density at the nucleus by a straight line that is fitted to the measured shifts of 27 sites. How well it ranks similar crystals hasn't been tested.", "Spin–orbit coupling is left out, which can move the gradients at and beside In and Sn. In our tests it moved some heavy elements' by next to nothing, and Bi's in Bi₂Se₃ by over half."], "structure": {"cell": {"a": 5.019, "c": 12.924}, "sites": [["Ba", "2g", 0, 0.5, 0.2635], ["Ca", "1a", 0, 0, 0], ["In", "1b", 0.5, 0.5, 0], ["In", "2g", 0, 0.5, 0.6287], ["Sn", "1c", 0.5, 0.5, 0.5], ["Sn", "1d", 0, 0, 0.5], ["Sn", "2g", 0, 0.5, 0.8546]], "relaxed_in": "r²SCAN", "starting_structure": "a calculated one from the Alexandria database"}, "values": {"sites": {"Sn1": {"isomer_shift_mm_per_s": 2.53, "quadrupole_splitting_mm_per_s": 0.88, "Vzz_1e21_V_per_m2": -10.6, "asymmetry": 0, "Vzz_axis": "along c"}, "Sn2": {"isomer_shift_mm_per_s": 2.49, "quadrupole_splitting_mm_per_s": 0.96, "Vzz_1e21_V_per_m2": -11.6, "asymmetry": 0, "Vzz_axis": "along c"}, "Sn3": {"isomer_shift_mm_per_s": 2.18, "quadrupole_splitting_mm_per_s": 2.26, "Vzz_1e21_V_per_m2": -27.2, "asymmetry": 0.09, "Vzz_axis": "at right angles to c"}}, "mean_isomer_shift_mm_per_s": 2.35}, "ground_state": {"method": "r²SCAN", "program": "dft", "energy_above_hull_meV_per_atom": 89, "magnetic_order": "none"}, "notes_on_the_results": {"notes": ["By Löwdin's projections, Sn1's valence shell holds 1.47 s and 2.51 p electrons, of which the p orbital along the axis of Vzz holds 0.94 electrons, and the two across it 0.78 each on average; Sn2's valence shell holds 1.46 s and 2.55 p electrons, of which the p orbital along the axis of Vzz holds 0.96 electrons, and the two across it 0.79 each on average; Sn3's valence shell holds 1.41 s and 2.99 p electrons, of which the p orbital along the axis of Vzz holds 1.26 electrons, and the two across it 0.87 each on average. These counts move charge from anions to cations, so they compare only between sites with like neighbours, and to about 0.03 electron. In our tests such counts followed large changes of a gradient, but not always those of about 10%. In a few test crystals an s electron was worth about +3.6 mm/s of shift, and a p electron −0.4."]}, "run_times": {"this_property": ["r²SCAN single point with electric field gradients, 2 runs (10 atoms): 17 s (588 k-points) and 24 s (1,280 k-points) on 16 vCPUs (AMD EPYC).", "r²SCAN single point (10 atoms, 294 k-points): 55 s on 4 vCPUs (Intel Xeon).", "Together these used 15 vCPU-minutes."]}}